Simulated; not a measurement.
{"formula": "Hf2ZrAu4Sn4", "space_group": "I-42m", "property": "band gap", "method": {"name": "HSE06, without phonons or spin–orbit coupling, but for the values that name the coupling", "program": "dft", "known_error": "In our tests on 27 semiconductors to which it gave under 1 eV, HSE06 missed the measured gap by 0.2 eV on average."}, "notes": ["The change that spin–orbit coupling makes to the gap is from HSE06 made self-consistent with it.", "Coordinates of k are in the reciprocal axes of the conventional cell."], "structure": {"cell": {"a": 6.439, "c": 12.78}, "sites": [["Hf", "4d", 0, 0.5, 0.25], ["Zr", "2a", 0, 0, 0], ["Au", "8i", 0.2393, 0.2393, 0.129], ["Sn", "4c", 0, 0.5, 0], ["Sn", "4e", 0, 0, 0.2655]], "relaxed_in": "r²SCAN", "starting_structure": "a calculated one from the Open Quantum Materials Database"}, "values": {"band_gap_eV": 0.61, "gap_type": "indirect", "valence_top_at": "zone-boundary point k = (0.5, 0.5, 0)", "conduction_bottom_at": "zone-boundary point k = (0, 0, 1)", "least_direct_gap_eV": 1.16, "least_direct_gap_at": "Γ", "band_gap_with_spin_orbit_eV": 0.64, "least_direct_gap_with_spin_orbit_eV": 1.05}, "ground_state": {"method": "r²SCAN", "program": "dft", "energy_above_hull_meV_per_atom": 2, "band_gap_eV": 0.52, "band_gap_with_spin_orbit_eV": 0.55, "magnetic_order": "none"}, "run_times": {"this_property": ["HSE06 single point with band energies (11 atoms, 75 k-points, bands at 6 k-points): 46 s on 16 vCPUs (AMD EPYC).", "HSE06 single point (11 atoms, 16 k-points): 12 s on 16 vCPUs (AMD EPYC).", "HSE06+SOC single point (11 atoms, 16 k-points): 71 s on 16 vCPUs (AMD EPYC).", "Together these used 34 vCPU-minutes."]}}